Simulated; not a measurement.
{"formula": "Fe14RhIr", "space_group": "P4/mmm", "property": "Bader charges", "method": {"name": "r²SCAN, with Bader's analysis of the density", "program": "our DFT code", "known_error": "In our tests on over 100 crystals, our DFT code's and VASP's mean charges of an element differed by 0.01 e in the median, and by about 0.3 e at most, in perchlorates, where our DFT code's match a calculation with all the electrons."}, "notes": ["Sites are numbered by element in the order of the structure's list, and are given only where an element's atoms differ by 0.05 e or more.", "A Bader charge is not an oxidation state: in a salt it's usually smaller, and in an alloy it also counts how the atoms share the space.", "Our own script averages the atoms' charges, and gives any maximum of the density on a bond between two like atoms of a non-metal or metalloid to those atoms.", "Electrons between the atoms, as in an electride, count as an atom's unless the density has a maximum there.", "The values leave out spin–orbit coupling.", "The remaining notes are on the crystal's structure and ground state.", "r²SCAN puts the magnetic metals Cr, Fe and Co too low in energy beside many of their compounds, so one that has been made can seem unstable, most of all where that element is among its competing phases.", "The magnetic orders were compared without spin–orbit coupling, which is strong on Rh and Ir, and can change which is lowest.", "r²SCAN can give a metal moments that are too large, or that the real one lacks, and can choose the wrong order."], "structure": {"cell": {"a": 5.793, "c": 5.807}, "sites": [["Fe", "1a", 0, 0, 0], ["Fe", "1c", 0.5, 0.5, 0], ["Fe", "2e", 0, 0.5, 0.5], ["Fe", "2f", 0, 0.5, 0], ["Fe", "8r", 0.2495, 0.2495, 0.2445], ["Rh", "1b", 0, 0, 0.5], ["Ir", "1d", 0.5, 0.5, 0.5]], "relaxed_in": "r²SCAN", "starting_structure": "a calculated one from the Alexandria database"}, "values": {"mean_charges_e": {"Fe": 0.15, "Rh": -0.86, "Ir": -1.25}, "charges_of_unlike_sites_e": {"Fe1": 0.0, "Fe2": 0.07, "Fe3": 0.18, "Fe4": 0.01, "Fe5": 0.21}, "mean_basin_volumes_Å3": {"Fe": 11.4, "Rh": 16.4, "Ir": 18.6}}, "ground_state": {"method": "r²SCAN", "program": "our DFT code", "energy_above_hull_meV_per_atom": 5, "magnetic_order": "ferromagnetic"}, "run_times": {"this_property": ["Our DFT code, r²SCAN single point with Bader charges (16 atoms, 1,024 k-points, spin-polarised): 89 s on 16 vCPUs (AMD EPYC)."]}}